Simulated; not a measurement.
{"formula": "YZrRu2", "space_group": "P4/mmm", "property": "optical response and colour of a metal", "method": {"name": "r²SCAN", "program": "dft", "known_error": "In our tests on 21 metals, its reflectance near 633 nm missed the measured one by 4 percentage points in the median, but by 19 to 28 in copper, TiN and AuAl₂, and in an earlier test by 38 in VN."}, "notes": ["The spectrum is that of independent particles, without local fields or spin–orbit coupling. The free electrons' damping isn't calculated, but taken as 0.1 eV. The transitions between bands are smeared by 0.1 eV, and their lifetimes, which would smooth peaks and dips, are left out.", "A reflectance is a flat surface's at normal incidence, and the colour is that of its mirror reflection in daylight. They and ε are means over polarisations. The film is free-standing and has that mean ε, and the sunlight is AM1.5G. The sphere is far smaller than the wavelength, and a value for a range is a mean over photon energy. The dip is the lowest clear local minimum from 390 to 750 nm, and its place is only rough.", "The lowest plasmon is taken as the first energy at which ε₁ rises through zero with an ε₂ under 2, or under 5 if that zero is sharp. The strongest peak of energy loss can lie far higher. Over 8 eV ε₁ often grazes zero, so the plasmon can be many eV wide, and another zero could have counted. Its energy hasn't been tested against measurement."], "values": {"unscreened_plasma_energy_of_free_electrons_eV": 6.02, "least_unscreened_plasma_energy_over_polarisations_eV": 5.88, "polarisation_of_plasmon_and_onset": "none, as they are those of the mean ε", "lowest_plasmon_eV": 11.72, "interband_onset_eV": null, "reflectance_percent": {"450 nm": 44, "550 nm": 47, "633 nm": 53, "650 nm": 54}, "permittivity_at_633_nm": {"ε1": 0.63, "ε2": 20}, "dip_in_reflectance": {"wavelength_nm": 460, "reflectance_percent": 44}, "interband_ε2": {"0.5 eV": 18, "0.75 eV": 15, "1 eV": 7.0, "1.25 eV": 15, "1.5 eV": 25, "2 eV": 18, "3 eV": 16, "5 eV": 10}, "colour_CIELAB": {"L*": 75, "a*": 3, "b*": 4, "C*": 5}, "sunlight_absorbed_by_an_opaque_piece_percent": 44, "daylight_through_a_10_nm_film_percent": 27, "width_of_hyperbolic_range_eV": 0.0, "absorption_of_a_small_sphere_in_water_um2_per_um3": {"400 to 700 nm": 13, "700 to 1350 nm": 6.5}, "mean_interband_ε2_from_800_to_2500_nm": 15}, "structure": {"cell": {"a": 4.703, "c": 3.311}, "sites": [["Y", "1a", 0, 0, 0], ["Zr", "1c", 0.5, 0.5, 0], ["Ru", "2e", 0, 0.5, 0.5]], "relaxed_in": "r²SCAN", "starting_structure": "a calculated one from the Open Quantum Materials Database"}, "ground_state": {"method": "r²SCAN", "program": "dft", "energy_above_hull_meV_per_atom": 47, "magnetic_order": "none"}, "notes_on_the_results": {"notes": ["The free electrons' plasma energy is 6.02 eV (5.9 across c and 6.3 along c). The mean ε₁ first rises through zero at 1.13 eV, but with an ε₂ of 12 that is too damped to count as a plasmon. The lowest zero that is sharp, or has little loss, is the plasmon at 11.72 eV.", "Up to 8 eV, the mean ε₂ of the transitions between bands has local peaks of 25 at 1.5 eV, 21 at 3.6 eV and 9.3 at 6.2 eV. It is already over 1 at 0.3 eV, the lowest energy that is looked at, so no onset is given. A clear window, in which it stays under 1 just above the plasmon, is looked for only where the plasmon lies under 5 eV.", "At 633 nm, by axis, ε is −0.92 + 19i across c and 3.7 + 21i along c.", "Between 0.5 and 5 eV, a small sphere of it in water absorbs with its most prominent peak at 1.09 eV, where its cross-section for each volume is 10 μm² per μm³ and ε is −1.8 + 11i for the polarisation that absorbs most. By 5 eV that cross-section has risen further, to 51. The sphere's plasmon needs ε₁ near −3.5 and a small ε₂.", "From 1.63 eV to 2.07 eV, ε₁ is negative for one polarisation and positive for another, and that is the widest of several such stretches. But to count as hyperbolic it has to be larger in size than ε₂ in both, and no such range is 0.05 eV wide. Within that stretch it comes nearest at 1.92 eV, where ε is −1.0 + 20i across c and 4.0 + 21i along c.", "The remaining notes are on the crystal's structure and ground state.", "The crystal lies 47 meV per atom above another structure of this formula, one from OQMD in space group P4/mmm too but with its atoms arranged differently."]}, "run_times": {"this_property": ["r²SCAN single point with independent-particle optics (4 atoms, 784 k-points, 392-point k-mesh for the optics, 71 bands, k·p interpolation between the k-points): 44 s on 4 vCPUs (Intel Xeon)."]}}